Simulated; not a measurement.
{"formula": "C9H7AgBF4N7", "space_group": "P2_1/m", "property": "surface energy and band edges", "of": {"face": "(1 0 0)", "termination": "2 H, with 2 H at 0.35 Å, 2 C (out of C4N2) at 0.78 Å, 2 C at 0.93 Å, 2 C at 1.90 Å, 3 N at 2.06 Å, 2 H at 2.17 Å, C2N2 (out of C4N2) at 2.68 Å, F at 3.18 Å and F at 3.54 Å beneath it as cut"}, "method": {"name": "r²SCAN+rVV10 on a slab, with HSE06 for the band edges that are marked so", "program": "dft", "known_error": "In our tests on ten faces, ionisation energies were on average 0.4 eV off in HSE06 and 0.8 in r²SCAN, and up to 1.1 and 1.7 too low (MgO), and seven faces' affinities 0.3 and 0.4 eV off on average, and up to 0.9 and 1.2; the surface energy is untested."}, "notes": ["Layers, chains or molecules can stay where the learned potential left them, with forces under the limit, so the outer atoms' moves are unsure.", "The cut isn't flat, but goes round some atoms.", "The cut breaks only long contacts, 7.4 Ag–C (2.95 to 3.08 Å) per nm², for the two new faces together.", "The slab is bare and stoichiometric. A learned potential (PET-OMat) chose its cut and starting positions, from which r²SCAN+rVV10 relaxed it, with its middle held. A reconstruction may have been missed.", "The remaining notes are on the crystal's structure and ground state.", "r²SCAN+rVV10 puts Cu's and Ag's filled d levels too high, so such a compound's gap is typically 0.6 to 1.1 eV too narrow, and can close."], "values": {"surface_energy_J_per_m2": 0.22, "ionisation_energy_eV": 4.63, "electron_affinity_eV": 2.68, "ionisation_energy_hse06_eV": 5.5, "electron_affinity_hse06_eV": 2.31, "gap_at_face_eV": 1.95, "tensile_surface_stress_averaged_over_directions_N_per_m": -0.1, "outer_atoms_move_out_from_slab_middle_A": {"H": -0.62}}, "structure": {"cell": {"a": 5.572, "b": 14.155, "c": 7.602, "beta": 92.92}, "sites": [["Ag", "2a", 0, 0, 0], ["B", "2e", 0.0495, 0.25, 0.4301], ["C", "2e", 0.0365, 0.25, 0.9752], ["C", "4f", 0.3313, 0.1717, 0.8508], ["C", "4f", 0.3304, 0.0181, 0.3132], ["C", "4f", 0.3587, 0.5768, 0.2865], ["C", "4f", 0.4673, 0.5608, 0.759], ["N", "2e", 0.4478, 0.25, 0.8111], ["N", "4f", 0.1274, 0.1667, 0.9343], ["N", "4f", 0.3255, 0.0028, 0.8278], ["N", "4f", 0.4339, 0.0875, 0.7999], ["H", "2e", 0.8749, 0.25, 0.0483], ["H", "4f", 0.1907, 0.0529, 0.3819], ["H", "4f", 0.2542, 0.6366, 0.3246], ["H", "4f", 0.4184, 0.6346, 0.7592], ["F", "2e", 0.2371, 0.25, 0.3154], ["F", "2e", 0.8272, 0.25, 0.3342], ["F", "4f", 0.0639, 0.1692, 0.5377]], "relaxed_in": "r²SCAN+rVV10", "starting_structure": "a measured one from the Crystallography Open Database", "slab": {"atoms": 232, "thickness_A": 22.3, "surface_cell": {"a": 7.6, "b": 14.15, "gamma": 90.0}}}, "ground_state": {"method": "r²SCAN+rVV10", "program": "dft", "energy_above_hull_meV_per_atom": 246, "magnetic_order": "none"}, "run_times": {"this_property": ["The learned potential PET-OMat, first guess at the structure, which DFT may not use (58 atoms): 29 s on 4 vCPUs (AMD EPYC).", "The learned potential PET-OMat, screening and relaxations of candidate slabs, 5 runs: from 9 s (at most 128 atoms) to 13 min (at most 200 atoms, 9 faces) on 16 vCPUs, summing to 38 min.", "r²SCAN+rVV10 relaxation in a fixed cell, 6 runs (cell with vacuum): from 75 s (174 atoms, 4 k-points, 10 steps) to 14 min (232 atoms, 6 k-points, 19 steps) on 16 vCPUs, summing to 30 min.", "r²SCAN+rVV10 single point, 12 runs: from 21 s (58 atoms, 30 k-points) to 2.7 min (290 atoms, 6 k-points, cell with vacuum) on 16 vCPUs (Intel Xeon), summing to 14 min.", "r²SCAN+rVV10 single point with band energies, 5 runs: from 15 s (58 atoms, 16 k-points, bands at 1 k-point) to 6.1 min (290 atoms, 6 k-points, bands at 12 k-points, cell with vacuum) on 16 vCPUs (Intel Xeon), summing to 13 min.", "HSE06 single point (58 atoms, 16 k-points): 31 s on 32 vCPUs (Intel Xeon).", "HSE06 single point, 3 runs (cell with vacuum): from 1.9 min (116 atoms, 3 k-points) to 3.9 min (174 atoms, 2 k-points) on 16 vCPUs (Intel Xeon), summing to 9.7 min.", "Together these used 28 vCPU-hours.", "These runs were for 3 cuts of its faces together."]}}